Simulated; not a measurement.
{"formula": "BaAgNiF6", "space_group": "C2", "property": "surface energy and band edges", "of": {"face": "(1 1 1)", "terminations": ["F, with F at 0.20 Å and Ni at 0.63 Å beneath it as cut", "2 F, with Ag at 0.57 Å beneath it as cut"]}, "method": {"name": "r²SCAN+U (U = 2.4 eV on Ni) on a slab", "program": "dft"}, "notes": ["The cut breaks 4.8 Ba–F (2.63 Å), 2.4 Ag–F (2.13 Å) and 2.4 Ni–F (1.96 Å) bonds per nm², for the two new faces together.", "The slab's two sides differ, so its energy and stress are their means, and any pair of numbers is in the order of the terminations.", "With a U, the d or f electrons at a face may have several states, and no other was sought.", "The slab is bare and stoichiometric. A learned potential (PET-OMat) chose its cut.", "The remaining notes are on the crystal's structure and ground state.", "r²SCAN+U can choose the wrong magnetic order, or give one to a crystal that really has none."], "caution": "Some of these results are doubtful; see the notes after them.", "structure": {"cell": {"a": 5.734, "b": 9.434, "c": 5.534, "beta": 91.91}, "sites": [["Ag", "2a", 0, 0, 0], ["Ba", "2b", 0, 0.3292, 0.5], ["Ni", "2a", 0, 0.6629, 0], ["F", "4c", 0.1307, 0.8257, 0.2051], ["F", "4c", 0.1453, 0.5272, 0.2281], ["F", "4c", 0.1995, 0.1581, 0.1872]], "relaxed_in": "r²SCAN+U (U = 2.4 eV on Ni)", "starting_structure": "a calculated one from the Alexandria database", "slab": {"atoms": 90, "thickness_A": 18.1, "surface_cell": {"a": 8.1, "b": 10.94, "gamma": 69.0}}}, "values": {"mean_surface_energy_J_per_m2": null, "ionisation_energy_eV": null, "electron_affinity_eV": null}, "ground_state": {"method": "r²SCAN+U", "program": "dft", "energy_above_hull_meV_per_atom": 63, "magnetic_order": "antiferromagnetic", "kind_of_order_is_decided_in_this_method": false}, "notes_on_the_results": {"notes": ["As cut, the slab has an electric field inside, from a polar cut or from charge that passes between its sides, and it wasn't relaxed. Another termination of this face needn't have one. Such a field tilts a slab's levels, and makes its energy depend on its thickness. So its figures are unreliable, and none is given as a value.", "The remaining notes are on the crystal's structure and ground state.", "The magnetic order is undecided, since the lowest states are too close to rank with confidence.", "The crystal has moments on Ag, which has no U, and in our tests on such compounds the gap in r²SCAN+U was typically a third of HSE06's."], "on_the_method": {"known_error": "None applies, since it gives no value."}}, "run_times": {"this_property": ["The learned potential PET-OMat, first guess at the structure, which DFT may not use (18 atoms): 15 s on 4 vCPUs (AMD EPYC).", "The learned potential PET-OMat, screening and relaxations of candidate slabs, 7 runs: from 72 s (at most 96 atoms, 1 face) to 4.8 min (at most 96 atoms, 13 faces) on 16 vCPUs, summing to 16 min.", "r²SCAN+U single point, 27 runs (spin-polarised): from 35 s (18 atoms, 120 k-points) to 24 min (90 atoms, 40 k-points, cell with vacuum) on 16 vCPUs (AMD EPYC), summing to 2.5 h.", "r²SCAN+U relaxation in a fixed cell, 7 runs (spin-polarised, cell with vacuum): from 2.1 min (36 atoms, 16 k-points, 6 steps) to 14 min (108 atoms, 28 k-points, 5 steps) on 16 vCPUs (AMD EPYC), summing to 39 min.", "r²SCAN+U single point with band energies, 3 runs (spin-polarised): from 26 s (18 atoms, 64 k-points, bands at 1 k-point) to 16 min (108 atoms, 50 k-points, bands at 22 k-points, cell with vacuum) on 16 vCPUs (AMD EPYC), summing to 25 min.", "r²SCAN+U single point with band energies (18 atoms, 24 k-points, bands at 1 k-point, spin-polarised): 33 s on 4 vCPUs (AMD EPYC).", "HSE06 single point with band energies (18 atoms, 24 k-points, bands at 2 k-points, spin-polarised): 64 s on 16 vCPUs (AMD EPYC).", "HSE06 single point, 2 runs (spin-polarised, cell with vacuum): 5.1 min (36 atoms, 16 k-points) and 25 min (72 atoms, 8 k-points) on 16 vCPUs (AMD EPYC).", "Together these used 69 vCPU-hours.", "These runs were for 8 cuts of its faces together."]}}